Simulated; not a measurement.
{"material": "amorphous Si₄₁C₂₅B₂₃H₁₁ at 2.275 g/cm³", "family": "covalent amorphous films", "design": {"base": "Si", "second": "B", "second_percent": 23, "third": "C", "third_percent": 25, "fourth": "H", "fourth_percent": 11, "packing": 94}, "nominal_atomic_percent": {"B": 23.0, "C": 25.0, "H": 11.0, "Si": 41.0}, "method": "One cell of this glass, which learned potentials quenched from the melt and DFT then relaxed. One cell's values scatter about the glass's. Springs hindered gas molecules from forming while it was hot, and where there is Si they also hinder any O from bonding to C or H. The density is an input. So fast a quench leaves far more dangling bonds than a real film has, and the composition may really crystallise or unmix. VASP then calculated the cells in r²SCAN+rVV10 at one k-point, without spin. A cell counts as relaxed if no force is over 0.15 eV/Å. A learned potential proposes how the ions follow a strain or a field, and directions in which it slides are pinned. That can leave one cell's modulus a fifth too high. The moduli are Voigt's averages, an upper bound. Neighbours are counted within 0.4 Å of the sum of their covalent radii but not across four-membered rings, and their means are over the atoms other than hydrogen. The mean bond length averages each kind of bond's median, and leaves out bonds to hydrogen. The formation energy is from the elements' crystals and molecules, whose runs had their own cutoff and k-meshes, with no correction. The electrons' responses are plain r²SCAN's. The spectrum is of independent electrons on a finer mesh, with the empty bands raised by HSE06's shift. The index is at 633 nm, from ε∞ in a finite field, with that spectrum's dispersion. A defect's absorption can pull a cell's index below √ε∞.", "check_against_measurements": {"summary": "Against measurements on deposited films, at their measured densities, this method's mean error, and its root-mean-square error in a change, were: Young's modulus 15% high and 31% (9 cases, and 4 with no value); index 31% high and 76% (10 cases, and 7 with no value); dielectric constant κ 4% low and 23% (13 cases, and 1 with no value). Over amorphous materials of all sorts, they were 1% high and 2% for 50 bond lengths, and 1% high and 13% for 53 coordination numbers. The index did no better than predicting no change. No formation energy or thermal conductivity was compared.", "properties": {"Young's modulus": {"bar": "missed, with an error in a change of 31%, against a bar of 22% and 143% for predicting no change", "least_change_taken_as_resolved": "37%"}, "dielectric constant κ": {"bar": "missed, with an error in a change of 23%, against a bar of 15% and 40% for predicting no change", "least_change_taken_as_resolved": "27%"}, "mean bond length": {"bar": "missed, with an error in a change of 2.7% among films, against a bar of 2% and 22% for predicting no change", "least_change_taken_as_resolved": "4%"}, "mean coordination number": {"bar": "missed, with an error in a change of 13% (15% among films), against a bar of 10% and 69% for predicting no change", "least_change_taken_as_resolved": "17%"}}, "failed": {"refractive index": "an error in a change of 76%, against a bar of 3.5% and 18% for predicting no change"}}, "atoms_in_the_cell": {"B": 25, "C": 27, "H": 11, "Si": 44}, "density_g_per_cm3": 2.275, "youngs_modulus_gpa": 163.407, "mean_coordination": 4.0, "mean_bond_length_angstrom": 1.968, "formation_energy_ev_per_atom": 0.23, "pressure_gpa": -6.101, "static_dielectric_constant": 13.484, "refractive_index": 3.397, "bulk_modulus_gpa": 82.408, "shear_modulus_gpa": 69.861, "electronic_dielectric_constant": 9.803, "hse06_gap_between_levels_at_gamma_ev": 1.286, "failures": [], "structure_from_the_learned_potential": {"cubic_cell_side_angstrom": 11.036, "positions_angstrom": {"B": [[2.474, 9.689, 10.22], [3.352, 2.319, 4.58], [1.733, 9.607, 8.413], [5.486, 0.303, 0.389], [1.419, 7.764, 8.682], [8.151, 1.497, 7.778], [0.139, 9.092, 8.867], [3.801, 3.294, 10.364], [0.343, 10.479, 6.202], [10.197, 5.078, 2.81], [2.427, 7.7, 10.37], [10.139, 5.841, 0.087], [2.947, 6.284, 0.1], [8.387, 2.526, 9.866], [1.727, 6.298, 7.746], [0.873, 10.173, 9.914], [6.665, 3.252, 5.406], [4.346, 8.279, 8.129], [2.997, 8.572, 9.05], [1.877, 3.53, 2.036], [3.656, 3.244, 2.058], [6.41, 7.18, 2.806], [8.008, 0.88, 5.005], [6.575, 9.953, 3.923], [1.922, 10.452, 6.824]], "C": [[4.443, 2.877, 3.41], [8.03, 10.731, 3.791], [9.393, 1.832, 2.051], [5.454, 11.001, 4.426], [9.861, 3.018, 9.961], [6.327, 1.108, 1.602], [9.512, 4.271, 4.0], [7.135, 3.922, 2.219], [8.135, 1.025, 9.32], [7.343, 2.189, 4.481], [9.842, 4.862, 1.292], [9.915, 7.373, 11.018], [6.111, 8.412, 3.861], [0.016, 0.363, 10.361], [1.056, 2.863, 0.821], [9.589, 9.501, 8.663], [6.988, 3.121, 10.282], [7.035, 9.281, 6.823], [4.462, 3.477, 0.731], [7.798, 6.934, 2.186], [10.238, 9.573, 5.652], [6.584, 4.779, 5.045], [8.576, 0.696, 6.522], [5.232, 6.04, 2.525], [8.339, 9.946, 0.644], [10.2, 8.635, 2.974], [8.662, 7.044, 5.46]], "H": [[5.529, 0.576, 7.282], [10.896, 5.991, 3.123], [4.426, 3.328, 9.341], [5.99, 8.396, 0.527], [7.812, 2.647, 7.625], [1.229, 7.101, 2.163], [0.373, 7.087, 4.988], [3.519, 5.264, 4.574], [5.988, 2.88, 6.318], [2.38, 0.517, 7.039], [3.543, 2.618, 5.733]], "Si": [[3.609, 6.752, 7.107], [3.614, 6.278, 3.464], [7.97, 5.337, 1.289], [3.56, 9.25, 6.303], [4.732, 5.463, 0.677], [8.064, 0.374, 1.915], [9.257, 10.716, 10.09], [5.718, 4.436, 3.367], [0.034, 1.812, 9.117], [8.847, 9.937, 6.94], [2.092, 5.411, 9.547], [2.923, 9.801, 2.661], [2.15, 5.557, 1.818], [10.447, 1.364, 6.665], [6.555, 9.606, 10.873], [6.359, 1.397, 9.813], [9.826, 10.239, 3.901], [1.446, 2.725, 3.883], [5.762, 5.957, 6.333], [4.203, 8.408, 4.126], [10.197, 7.915, 4.776], [10.976, 1.043, 2.914], [10.8, 3.544, 5.36], [5.818, 1.527, 3.445], [10.227, 3.073, 0.798], [6.743, 5.015, 10.316], [3.397, 10.874, 0.54], [5.619, 10.467, 6.305], [9.593, 7.73, 9.154], [8.427, 2.979, 3.189], [3.542, 0.224, 4.44], [8.222, 5.559, 4.466], [9.016, 8.255, 1.491], [10.636, 4.661, 9.471], [6.919, 7.875, 5.566], [6.311, 8.552, 8.501], [0.865, 8.652, 2.182], [0.12, 5.152, 7.179], [9.143, 6.352, 7.256], [6.248, 2.868, 0.969], [7.025, 6.217, 8.332], [1.13, 0.945, 0.823], [0.627, 8.368, 10.859], [1.813, 3.043, 10.15]]}}, "structure_relaxed_by_dft": {"cubic_cell_side_angstrom": 11.036, "positions_angstrom": {"B": [[2.507, 9.692, 10.154], [3.385, 2.728, 4.542], [1.811, 9.536, 8.336], [5.449, 0.27, 0.435], [1.439, 7.725, 8.621], [8.142, 1.502, 7.779], [0.177, 9.026, 8.819], [3.72, 3.676, 10.329], [0.374, 10.574, 6.14], [10.236, 5.057, 2.782], [2.425, 7.712, 10.315], [10.183, 5.827, 0.058], [3.047, 6.323, 0.085], [8.331, 2.518, 9.861], [1.737, 6.25, 7.721], [0.9, 10.149, 9.847], [6.695, 3.3, 5.422], [4.441, 8.03, 8.281], [3.054, 8.569, 9.002], [1.819, 3.587, 2.005], [3.607, 3.338, 2.012], [6.408, 7.176, 2.841], [7.971, 0.889, 5.014], [6.534, 9.956, 3.989], [2.051, 10.522, 6.578]], "C": [[4.407, 3.017, 3.388], [7.975, 10.736, 3.839], [9.369, 1.812, 2.065], [5.325, 10.989, 4.564], [9.798, 2.985, 9.95], [6.245, 1.111, 1.667], [9.513, 4.27, 3.969], [7.126, 3.913, 2.196], [8.102, 0.994, 9.31], [7.286, 2.184, 4.503], [9.843, 4.857, 1.26], [9.908, 7.355, 10.998], [6.119, 8.42, 3.879], [0.032, 0.334, 10.322], [1.024, 2.837, 0.803], [9.607, 9.485, 8.656], [6.955, 3.125, 10.291], [7.044, 9.272, 6.888], [4.423, 3.563, 0.714], [7.836, 6.858, 2.309], [10.28, 9.586, 5.662], [6.617, 4.811, 5.006], [8.587, 0.708, 6.527], [5.223, 6.08, 2.542], [8.322, 9.929, 0.681], [10.202, 8.624, 2.999], [8.69, 7.062, 5.458]], "H": [[5.497, 0.539, 7.455], [10.927, 5.975, 3.107], [4.361, 3.845, 9.319], [5.982, 8.354, 0.606], [7.824, 2.669, 7.642], [1.141, 7.055, 1.987], [0.408, 7.043, 5.007], [3.43, 5.34, 4.576], [6.043, 2.974, 6.378], [2.524, 0.538, 6.969], [3.703, 2.587, 5.694]], "Si": [[3.663, 6.653, 7.089], [3.55, 6.298, 3.424], [7.985, 5.31, 1.29], [3.616, 9.085, 6.563], [4.805, 5.532, 0.678], [8.01, 0.377, 1.951], [9.249, 10.687, 10.094], [5.757, 4.474, 3.344], [11.024, 1.793, 9.096], [8.872, 9.945, 6.945], [2.235, 5.467, 9.522], [2.883, 9.702, 2.532], [2.101, 5.582, 1.759], [10.445, 1.4, 6.659], [6.545, 9.56, 10.932], [6.373, 1.373, 9.914], [9.785, 10.233, 3.921], [1.425, 2.766, 3.856], [5.791, 5.943, 6.314], [4.215, 8.366, 4.13], [10.253, 7.916, 4.809], [10.957, 1.022, 2.899], [10.784, 3.545, 5.361], [5.714, 1.524, 3.53], [10.181, 3.05, 0.787], [6.767, 5.026, 10.326], [3.392, 10.889, 0.482], [5.597, 10.449, 6.447], [9.601, 7.715, 9.112], [8.397, 2.971, 3.195], [3.386, 10.574, 4.622], [8.239, 5.639, 4.344], [9.006, 8.219, 1.523], [10.676, 4.582, 9.449], [6.952, 7.882, 5.604], [6.401, 8.46, 8.6], [0.8, 8.658, 2.126], [0.12, 5.11, 7.163], [9.172, 6.317, 7.223], [6.182, 2.874, 0.977], [7.066, 6.126, 8.299], [1.133, 0.935, 0.799], [0.619, 8.344, 10.834], [1.701, 3.16, 10.127]]}}, "run_times": ["melt and quenches on learned NEPs in LAMMPS, and an anneal on PET-MAD-S 1.6, 6 runs (105 to 111 atoms): 5,521 to 6,223 s each on 4 vCPUs (AMD EPYC).", "r²SCAN+rVV10 relaxation in VASP, 6 runs (105 to 111 atoms): 576 to 1,477 s each on 16 vCPUs (AMD EPYC, Intel Xeon).", "r²SCAN response to a field in VASP, with no result, 2 runs: 66 to 1,960 s each on 16 vCPUs (AMD EPYC, Intel Xeon).", "r²SCAN+rVV10 elastic constants in VASP, 6 runs (105 to 111 atoms): 610 to 1,596 s each on 16 vCPUs (AMD EPYC, Intel Xeon).", "HSE06 levels in VASP, 4 runs (107 to 110 atoms): 61 to 117 s each on 16 vCPUs (AMD EPYC).", "r²SCAN optical spectrum in VASP, 4 runs (107 to 110 atoms): 255 to 854 s each on 16 vCPUs (AMD EPYC, Intel Xeon).", "r²SCAN response to a field in VASP, 2 runs (107 atoms): 747 to 889 s each on 16 vCPUs (AMD EPYC).", "r²SCAN+rVV10 force constants in VASP, 2 runs (107 atoms): 607 to 961 s each on 16 vCPUs (AMD EPYC)."]}